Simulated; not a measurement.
{"formula": "InGaRhS4", "space_group": "Imma", "property": "orbital make-up of the electronic states", "method": {"name": "r²SCAN, with Löwdin's projections of the states", "program": "our DFT code", "known_error": "In our tests on 61 crystals, our DFT code and VASP agreed within 0.05 eV on a centre and 1 point on a share nine times in ten, but another choice of orbitals often changes a share by 10 to 60% of itself, and typically moves a centre by 0.1 eV, or by 0.3 for an early metal's d and 0.7 for a metal's p."}, "notes": ["Our DFT code projects the states on free atoms' orbitals, made orthogonal by Löwdin's method, and our own script averages over energy, so counts and shares are approximate.", "A shell's centre is the mean energy of the middle 80% of its filled states, over all its element's atoms, and its marks are the means around their 10% and 90% points. Its count includes its share of the bonds, so a formally empty shell has one too.", "Energies are from the Fermi level, and states are counted down to −12 eV, or −17 for In 5s, In 5p, Ga 4s, Ga 4p and S 3p. A shell may have gaps between its marks, so its centre is a mean and needn't be a level. Weight in a distant band can pull a mark far out, and the centre too.", "Densities of states are of both spins, and are converged to about 5%, except beside narrow peaks and in dips. Those at the Fermi level are averaged over about 0.1 eV, so beside a steep edge they take in its tail.", "The rest of the states lies in shells that aren't named, such as most elements' outer s, or in no orbital, as between the atoms. Most metals' empty p shells aren't projected on, so their neighbours' counts and shares take in part of that weight.", "These states are calculated without spin–orbit coupling, which would split In 5p."], "values": {"filled_shells": {"In 5s": {"electrons_per_atom": 0.9, "centre_eV": -7.37, "lower_mark_eV": -14.6, "upper_mark_eV": -3.0}, "In 5p": {"electrons_per_atom": 1.5, "centre_eV": null, "lower_mark_eV": null, "upper_mark_eV": -2.8}, "Ga 4s": {"electrons_per_atom": 1.1, "centre_eV": -7.59, "lower_mark_eV": -14.3, "upper_mark_eV": -1.4}, "Ga 4p": {"electrons_per_atom": 1.6, "centre_eV": null, "lower_mark_eV": null, "upper_mark_eV": -2.1}, "Rh 4d": {"electrons_per_atom": 7.9, "centre_eV": -3.08, "lower_mark_eV": -5.7, "upper_mark_eV": -1.3}, "S 3p": {"electrons_per_atom": 4.5, "centre_eV": -4.39, "lower_mark_eV": -7.1, "upper_mark_eV": -2.1}}, "states_at_the_fermi_level_per_eV_per_atom": 0.27, "mean_states_per_eV_per_atom_in_ranges_from_the_fermi_level": {"−1.5 to 0 eV": 0.15, "−0.3 to 0 eV": 0.33, "0 to 0.3 eV": 0.22, "0 to 1.5 eV": 0.36}, "shares_at_the_fermi_level_percent": {"Rh 4d": 36, "S 3p": 30, "Ga 4s": 12, "Ga 4p": 7, "In 5p": 2, "the rest": 13}, "states_at_the_fermi_level_per_eV_per_atom_of_its_element": {"In 5s": 0.004, "In 5p": 0.033, "Ga 4s": 0.22, "Ga 4p": 0.13, "Rh 4d": 0.68, "S 3p": 0.14}}, "structure": {"cell": {"a": 7.304, "b": 7.483, "c": 10.125}, "sites": [["In", "4a", 0, 0, 0], ["Ga", "4e", 0, 0.25, 0.6334], ["Rh", "4c", 0.25, 0.25, 0.25], ["S", "8h", 0, 0.0353, 0.2531], ["S", "8i", 0.2479, 0.25, 0.0126]], "relaxed_in": "r²SCAN", "starting_structure": "a calculated one from the Alexandria database"}, "ground_state": {"method": "r²SCAN", "program": "our DFT code", "energy_above_hull_meV_per_atom": 84, "magnetic_order": "none"}, "notes_on_the_results": {"notes": ["Part of In 5p lies far down, among the s bands, which pull its lower mark down to −14.7 eV, and can pull its centre too, which comes out at −8.03 eV, so neither is given as a value.", "Part of Ga 4p lies far down, among the s bands, which pull its lower mark down to −14.4 eV, and can pull its centre too, which comes out at −6.96 eV, so neither is given as a value.", "Within 1.5 eV of the Fermi level the density of states, per eV and atom and averaged over about 0.1 eV, is highest (0.68) at the lower end of that range. Unaveraged, it is under 0.002, as in a gap or a very light band, from about −1.17 to −0.77 eV."]}, "run_times": {"this_property": ["Our DFT code, r²SCAN single point with density of states (14 atoms, 7×7×7 k-mesh, 13×13×13 k-mesh for the density of states): 46 s on 16 vCPUs (AMD EPYC)."]}}